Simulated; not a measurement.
{"formula": "LaAgSnSe3", "space_group": "Cmcm", "property": "Bader charges", "method": {"name": "r²SCAN+rVV10, with Bader's analysis of the density", "program": "our DFT code", "known_error": "In our tests on over 100 crystals, our DFT code's and VASP's mean charges of an element differed by 0.01 e in the median, and by about 0.3 e at most, in perchlorates, where our DFT code's match a calculation with all the electrons."}, "notes": ["A Bader charge is not an oxidation state: in a salt it's usually smaller, and in an alloy it also counts how the atoms share the space.", "Our own script averages the atoms' charges, and gives any maximum of the density on a bond between two like atoms of a non-metal or metalloid to those atoms.", "The values leave out spin–orbit coupling.", "The remaining notes are on the crystal's structure and ground state.", "r²SCAN+rVV10 puts Cu's and Ag's filled d levels too high, so such a compound's gap is typically 0.6 to 1.1 eV too narrow, and can close."], "values": {"mean_charges_e": {"Ag": 0.11, "La": 1.8, "Sn": 1.01, "Se": -0.97}, "mean_basin_volumes_Å3": {"Ag": 20.2, "La": 21.5, "Sn": 24.4, "Se": 30.6}}, "structure": {"cell": {"a": 4.206, "b": 13.524, "c": 11.108}, "sites": [["Ag", "4c", 0, 0.4759, 0.25], ["La", "4a", 0, 0, 0], ["Sn", "4c", 0, 0.7624, 0.25], ["Se", "4c", 0, 0.0978, 0.25], ["Se", "8f", 0, 0.3516, 0.0696]], "relaxed_in": "r²SCAN+rVV10", "starting_structure": "a calculated one from the Open Quantum Materials Database"}, "ground_state": {"method": "r²SCAN+rVV10", "program": "our DFT code", "energy_above_hull_meV_per_atom": 126, "magnetic_order": "none"}, "run_times": {"this_property": ["Our DFT code, r²SCAN+rVV10 single point with Bader charges (12 atoms, 144 k-points): 79 s on 4 vCPUs (Intel Xeon)."]}}